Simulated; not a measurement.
{"formula": "AgInW2O8", "space_group": "P2/c", "property": "point defect", "of": {"defect": "W on In's site"}, "method": {"name": "HSE06 supercell at one k-point, with the atoms held where r²SCAN left them after a search in PBEsol, and corrected for its size", "program": "VASP 6.6.1, with our DFT code for the band gap and the permittivities, and pydefect 0.10.1 for the correction"}, "notes": ["Charges from +3 to −1 were calculated, in a supercell of 96 atoms whose images lie 11.6 Å apart. There, at one mean-value k-point, away from Γ, VASP relaxed 19 defect structures with PBEsol, and then, with r²SCAN, the best at each charge that the defect held. A relaxation stops, often at its first step in the second functional, once it is predicted to gain under 4 meV more in the first or 8 meV in the second, and that gain is counted. One that runs out of steps may have up to 50 meV left. The size correction (after Kumagai and Oba) uses a static permittivity of 11.0 to 17.4 by axis.", "Where W has a partly filled d or f shell, its levels are less sure, since its structures and spins come from semilocal functionals, and a hybrid too can misplace such a shell.", "Each charge's spin was chosen at a k-point that splits degenerate levels, and in PBEsol unless another came close there, so a higher one may be the true one. Only the nearest neighbours are listed, so longer bonds may be left out.", "In such a compound of W, HSE06's gap may be too wide as well as too narrow, and the levels' depths err with it.", "The remaining notes are on the crystal's structure and ground state.", "r²SCAN puts Cu's and Ag's filled d levels too high, so such a compound's gap is typically 0.8 to 1.5 eV too narrow, and can close."], "caution": "Some of these results are doubtful; see the notes after them.", "structure": {"cell": {"a": 10.271, "b": 5.84, "c": 5.039, "beta": 90.84}, "sites": [["Ag", "2e", 0, 0.186, 0.25], ["In", "2f", 0.5, 0.1858, 0.25], ["W", "4g", 0.2597, 0.3223, 0.7549], ["O", "4g", 0.1476, 0.1319, 0.6197], ["O", "4g", 0.1714, 0.4051, 0.0622], ["O", "4g", 0.369, 0.3961, 0.4514], ["O", "4g", 0.3847, 0.1234, 0.8963]], "relaxed_in": "r²SCAN", "starting_structure": "a calculated one from the Materials Project"}, "values": {"host_band_gap_eV": 3.52, "stable_charges": [3, 2, 1, 0], "transition_levels": [{"charges": "+3/+2", "above_valence_band_eV": 1.43, "below_conduction_band_eV": 2.09}, {"charges": "+2/+1", "above_valence_band_eV": 2.08, "below_conduction_band_eV": 1.44}, {"charges": "+1/0", "above_valence_band_eV": 2.68, "below_conduction_band_eV": 0.84}]}, "ground_state": {"method": "r²SCAN", "program": "our DFT code", "energy_above_hull_meV_per_atom": 0, "magnetic_order": "none"}, "notes_on_the_results": {"notes": ["VASP then ran HSE06 on five of the defect's structures and on the perfect cell, with the atoms held. Those are the states that were stable in r²SCAN or might become so, with any other spin that lay lowest in PBEsol but that neither of the two could hold, and the hybrid hasn't tested any other charge. The valence-band top is the perfect cell's highest level, moved by r²SCAN's step from its k-point to the true top, and the gap of 3.5 eV is HSE06's by our DFT code. These values leave out spin–orbit coupling, which narrows the ground state's gap by 0.08 eV.", "As the Fermi level rises through the gap, the defect's charge goes from +3 to +2, then +1, then 0. (+3/+2) lies 1.43 eV above the valence-band top and 2.09 eV below the conduction-band bottom. (+2/+1) lies 2.08 eV above the valence-band top and 1.44 eV below the conduction-band bottom. (+1/0) lies 2.68 eV above the valence-band top and 0.84 eV below the conduction-band bottom. No negative state was found to be stable in the gap.", "Counting from the valence-band top, the study from r²SCAN's energies, in the same gap, has (+3/+2) at 1.62 eV; (+2/+1) at 2.16 eV; (+1/0) at 2.70 eV.", "At a charge of +3, it has 6 O at 1.82 to 2.10 Å, where In had 6 O at 2.09 to 2.29 Å. At a charge of +2, with one unpaired electron and 84% of the atoms' spin on one W, it has 6 O at 1.86 to 2.12 Å, where In had 6 O at 2.09 to 2.29 Å. At a charge of +1, with two unpaired electrons and 78% of the atoms' spin on one W, it has 6 O at 1.94 to 2.10 Å, where In had 6 O at 2.09 to 2.29 Å. At a charge of 0, with three unpaired electrons and 76% of the atoms' spin on one W, it has 6 O at 2.05 to 2.12 Å, where In had 6 O at 2.09 to 2.29 Å.", "At a charge of +3, HSE06 leaves a force of 0.9 eV/Å, net of any in the perfect cell, on an atom, so that state might gain up to some tenths of an eV by relaxing.", "Another form of this crystal is 3 meV per atom lower, so this one may be unstable to a distortion that this supercell can't hold."], "on_the_method": {"known_error": "This sort of defect wasn't checked systematically, but donors' levels deeper than 0.1 eV were 0.3 eV from measured ones on average, and anion vacancies' 0.5 eV."}}, "run_times": {"this_property": ["Our DFT code, r²SCAN single point (24 atoms, 36 k-points): 15 s on 4 vCPUs (AMD EPYC).", "Our DFT code, HSE06 single point with band energies (24 atoms, 36 k-points, bands at 6 k-points): 3.8 min on 16 vCPUs (AMD EPYC).", "Our DFT code, r²SCAN single point with band energies (24 atoms, 64 k-points, bands at 4 k-points): 21 s on 4 vCPUs (AMD EPYC).", "Our DFT code, r²SCAN DFPT Γ-point phonons, permittivity and Born charges with their ground state (24 atoms, 48 k-points, further k-points of its own for the field's response): 87 s on 16 vCPUs (AMD EPYC).", "pydefect, finite-size charge corrections, 24 runs: 2 to 3 s each on 4 vCPUs, summing to 63 s.", "Its runs, timed or not, include those on the perfect crystal, and the semilocal search for the defect's structures."]}}